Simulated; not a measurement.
{"formula": "Rb2Cd2Se2S", "space_group": "C2/m", "property": "effective masses", "method": {"name": "r²SCAN+rVV10 without spin–orbit coupling or phonons, as the bare bands' conductivity masses, averaged over each edge's carriers at 300 K", "program": "The DFT code and BoltzTraP2 26.3.1", "known_error": "In our tests against HSE06 with spin–orbit coupling, r²SCAN's mean masses were 8% off for the electrons of 12 semiconductors and 13% off for the holes of nine, which were mostly too light."}, "notes": ["A carrier's mass is the harmonic mean over directions.", "The distance to the next band is the least at one k-point, among the states within 0.1 eV of the edge.", "Values are capped at 50 mₑ. A heavier mass is only rough, and the interpolation's noise can make it far too light.", "The remaining notes are on the crystal's structure and ground state.", "The gap in r²SCAN+rVV10 is typically 20 to 30% too narrow, by our tests."], "structure": {"cell": {"a": 14.211, "b": 4.338, "c": 8.28, "beta": 122.76}, "sites": [["Rb", "4i", 0.4411, 0, 0.6689], ["Cd", "4i", 0.194, 0, 0.0801], ["Se", "4i", 0.1832, 0, 0.7352], ["S", "2a", 0, 0, 0]], "relaxed_in": "r²SCAN+rVV10", "starting_structure": "a calculated one from the Alexandria database"}, "values": {"electron_mass_mₑ": 0.25, "electron_masses_by_direction_mₑ": {"at 14° from the normal to the ab plane": 0.31, "across that direction": 0.23}, "electron_density_of_states_mass_mₑ": 0.24, "effective_density_of_conduction_states_at_300_K_per_cm3": 3e+18, "conduction_bottom_at": "Γ", "distance_to_the_next_conduction_band_eV": 1.49, "hole_mass_mₑ": 1.2, "hole_masses_by_direction_mₑ": {"along b": 0.48, "at 19° from the normal to the ab plane": 3.0, "at 19° from a": "over 50"}, "hole_density_of_states_mass_mₑ": 2.8, "effective_density_of_valence_states_at_300_K_per_cm3": 1.2e+20, "valence_top_at": "Γ", "distance_to_the_next_valence_band_eV": 0.16}, "ground_state": {"method": "r²SCAN+rVV10", "program": "dft", "energy_above_hull_meV_per_atom": 16, "magnetic_order": "none"}, "notes_on_the_results": {"notes": ["Holes, whose edge lies at Γ: 0.48 mₑ along b, 3.00 at 19° from the normal to the ab plane and 50 at 19° from a, with a harmonic mean of 1.24. Their density-of-states mass, with all bands and valleys, is 2.80 mₑ. At the edge's own wavevector, the next band lies 0.22 eV lower. Among the states within 0.1 eV of the edge, that vertical distance falls to about 0.16 eV."]}, "run_times": {"this_property": ["r²SCAN+rVV10 single point with band energies (7 atoms, 48 k-points, bands at 72 k-points): 15 s on 4 vCPUs (Intel Xeon).", "r²SCAN+rVV10 single point with band energies, 5 runs (7 atoms, 48 k-points): from 5 s (bands at 214 k-points) to 20 s (bands at 320 k-points) on 16 vCPUs, summing to 46 s.", "BoltzTraP2, band interpolation and Boltzmann transport (7 atoms, 4 bands, 601 irreducible k-points): 28 s on 4 vCPUs (AMD EPYC).", "Together these used 15 vCPU-minutes."]}}